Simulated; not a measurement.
{"formula": "CuSCN", "space_group": "R3m", "property": "relaxed structure and formation energy", "method": {"name": "r²SCAN", "program": "dft", "known_error": "On compounds other than oxides and halides in our tests, it missed measured formation enthalpies by 0.06 eV per atom and volumes by 1.6% on average. Its competing phases and elements may have used one too. Put on one zero, their energies agreed within 0.13 meV per atom in nine of ten, but about one magnetic run in fifty ended in another state."}, "notes": ["A learned potential took the relaxation's first steps, and DFT finished it. No distortion of lower symmetry was looked for, except any that an order of spins or orbitals brings, so the crystal may be unstable against one.", "The hull is built from a list of measured and predicted phases of these elements, in the same method. Most of those were relaxed by a learned potential and then loosely by DFT, which in a few left the potential's cell as it was.", "In our tests the cohesive energies of 22 transition metals missed by 0.4 eV per atom on average, and a compound carries its elements' errors in proportion.", "r²SCAN puts Cu's and Ag's filled d levels too high, so such a compound's gap is typically 0.6 to 1.1 eV too narrow, and can close."], "values": {"formation_energy_eV_per_atom": 0.135, "energy_above_hull_meV_per_atom": 286, "cohesive_energy_eV_per_atom": 4.68, "band_gap_eV": 2.39, "gap_is_direct": false, "least_direct_gap_eV": 2.81, "density_g_per_cm3": 2.98, "volume_Å3_per_atom": 16.96, "magnetic_order": "none", "dimensions_of_bonding": 3, "is_polar": true, "nearest_neighbours_Å": {"C–N": 1.16, "C–S": 1.66, "Cu–N": 1.88}, "neighbours": {"Cu": "1 N at 1.88 Å and 3 S at 2.31 Å [CuNS₃ tetrahedron]", "C": "1 N at 1.16 Å and 1 S at 1.66 Å (N–C–S 180°)", "N": "1 C at 1.16 Å and 1 Cu at 1.88 Å (C–N–Cu 180°)", "S": "1 C at 1.66 Å and 3 Cu at 2.31 Å"}, "shortest_distances_of_other_pairs_Å": {"Cu–Cu": 3.79}, "lowest_mixture_of_other_formulas": [{"formula": "CuS", "space_group": "R-3m", "share_of_atoms": 0.5, "formation_energy_eV_per_atom": -0.293, "structure_is_from": "our own calculations"}, {"formula": "N2", "space_group": "Pa-3", "share_of_atoms": 0.25, "formation_energy_eV_per_atom": -0.016, "structure_is_from": "the Materials Project"}, {"formula": "C", "share_of_atoms": 0.25}], "energy_above_that_mixture_meV_per_atom": 286}, "measured": ["Measured: band gap 3.6 eV (beta, hexagonal (rhombohedral), powder, UV-visible absorption).", "Measured on CuSCN (phase not stated): density 2.85 g/cm³ (described as amorphous powder).", "Measured on CuSCN (phase not stated): density 2843 kg/m³ (298 K).", "Measured: optical gap 3.6 eV (β, p-type, absorption edge at 345 nm, diffuse reflectance).", "Measured on CuSCN (rhombohedral beta-CuSCN, R3m): smallest direct gap 3.84 eV (film, UV-vis absorption).", "Measured on CuCSN (Pbca): volume 16.53 Å³/atom (diffraction)."], "structure": {"cell": {"a": 3.788, "c": 16.377}, "sites": [["Cu", "3a", 0, 0, 0], ["C", "3a", 0, 0, 0.1862], ["N", "3a", 0, 0, 0.115], ["S", "3a", 0, 0, 0.2876]], "relaxed_in": "r²SCAN", "before_relaxation": {"source": "a calculated one from the Materials Project", "space_group": "R3m", "cell": {"a": 3.853, "c": 16.443}, "sites": [["Cu", "3a", 0, 0, 0], ["C", "3a", 0, 0, 0.1874], ["N", "3a", 0, 0, 0.1161], ["S", "3a", 0, 0, 0.2888]]}}, "notes_on_the_results": {"notes": ["Through its 1 N and 3 S, Cu shares corners with 6 Cu (Cu–S–Cu 110°). That count leaves out C.", "The formation energy is relative to fcc Cu, graphite, N₂ molecules and orthorhombic S₈.", "The CuS in the mixture lies 8 meV per atom below a measured form, which is in space group P6_3/mmc (COD 9009723).", "Another structure of this formula, one from the Materials Project in space group P6_3mc, is level with the crystal, and has nearly the same volume.", "The relaxed crystal is itself among the listed phases, one from the Materials Project, and the Materials Project or the COD lists a sample in its space group.", "No moments survive from a start with parallel spins.", "The band gap is indirect, from the zone-boundary point k = (0, 0, 1.5) to a point near k = (0.44, 0, 0.92). The least direct gap lies at the zone-boundary point k = (0, 0, 1.5). Here k is in the reciprocal axes of the conventional cell."]}, "run_times": {"relaxation_and_ground_state": ["r²SCAN single point, 2 runs (4 atoms): 5 s (196 k-points, spin-polarised) and 6 s (675 k-points) on 4 vCPUs (AMD EPYC).", "r²SCAN relaxation (4 atoms, 196 k-points, 5 steps): 9 s on 4 vCPUs (AMD EPYC).", "r²SCAN single point with band energies, 2 runs (4 atoms, 196 k-points): 7 s (bands at 9 k-points) and 11 s (bands at 100 k-points) on 4 vCPUs (AMD EPYC).", "Together these used 2.5 vCPU-minutes."]}}